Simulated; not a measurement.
{"film": "amorphous In–La oxide (In:La = 5:1)", "defect": "one added H", "series": "Added H atoms in amorphous In–La oxide (In:La = 5:1), from site to site", "method": "Plane-wave PAW DFT in our DFT code, at the one k-point (¼, ¼, ¼) and at the film's own fixed lattice. r²SCAN found the structures, with the middle of a smooth cutoff at 330 eV in the searches and then at 540 eV. HSE06, DD-PBE0 and HISS are single points at those structures, at 510 eV. DD-PBE0 has 1/ε∞ = 0.245 of exact exchange, by the film's calculated ε∞, and HISS is a double range-separated hybrid. An even number of electrons was relaxed without spin, and then tested for a lower magnetic state in r²SCAN, but in the hybrids only at saddles with a narrow gap. \"HSE06, relaxed\" is no single point, but has each structure converged again in HSE06. At each charge DFT relaxed starting structures about the site, and for a full shell that stayed there a learned potential proposed more. The lowest form at the site was taken, which needn't be the lowest in the cell. Where hops were searched, it then settled, step by step, into any lower minimum that it reaches with its electrons kept, either over less than 0.2 eV or, if that minimum is no hop away, by a way no higher than its lowest hop. Values are for the settled form unless they say otherwise. H was searched throughout one sphere, of radius 3.5 Å about an O, so its forms lie at different places. At +1 it's a hydroxyl. At −1 it was searched as H⁻ on metal, and separately as a hydroxyl beside two electrons that metals trap within 4.2 Å of the H, and a level takes the lower of those in each method unless it says otherwise. That second search mostly began by drawing two metals together as the O between them made way, or by making room for a lone pair on any Sn, Sb or Ge. It had no learned potential, hops or settling, so how fast its form arises is unknown, and charge 0 wasn't started from it. A hop moves an O or H by over 1.5 Å to another site, or changes what an H is bonded to. It keeps any trapped electrons at every minimum and saddle on its way, and in r²SCAN has a barrier back of at least 0.15 eV. Its barrier is r²SCAN's highest saddle over the start, with no zero-point energy or correction for images. Where it has several, those within 0.1 eV of that one were tested too, and some lower ones, as where its prefactor is large. Its rate adds the waiting time over any of them that lengthens the wait by a quarter or more in some method. An untested one may still be the slowest. A rate is along that one way, and counts no time in any minimum but the start. A hop's end may fall further. A single hop may be undone, so these aren't the activation energies of diffusion. Climbing-image nudged elastic bands (NEBs) ran towards the likeliest neighbouring minima. A saddle was sought at each hump, and any that converged was relaxed down both sides, until saddles, or NEBs with no hump, joined the two ends, or a few rounds had run. The lowest hops found are given, with each sort of end in turn. Rates are from harmonic transition-state theory with quantum modes and no thermal expansion, times Skodje and Truhlar's tunnelling factor for a parabolic barrier. A prefactor is one saddle's rate divided by exp(−barrier/kT), so it includes the zero-point energy, which the barrier leaves out. Every method's rate has r²SCAN's prefactor, in which any other mode within 15 cm⁻¹ of zero counts as 15. The modes are the whole cell's, at the lower cutoff. Structures and charges are r²SCAN's. A metal counts as bonded to O and to H within 2.65 and 2.45 Å for In and 3.2 and 2.9 Å for La. A bond to O is broken or made if it passes that by 0.15 Å on both sides. Coordinates are in Å from the O, the vacant site, the H or the middle of two H.", "film's_making": "The film is modelled by 6 cubic and periodic cells of 150 atoms, with no surface and no hydrogen of their own. They're fully oxidised (In at +3, La at +3), so no cation dopes them, and they have no carriers. A learned potential cooled each from a melt, at 30 K/ps from 1,900 to 700 K, at no pressure. Its cations began mixed at random, and cells so small can't show whether they would separate. r²SCAN relaxed the cells to zero pressure, though a cube keeps a shear stress, mostly of 1 to 2 GPa, and aged them: it put a vacancy (neutral, and +2) or a proton at each O, or a hydride beside each metal atom, relaxed, undid that and relaxed again, and kept forms that were over 0.04 eV lower with no O–O or metal–metal bond. A wider search can still find lower ones. A sputtered or ALD film isn't made so, and its structure may differ.", "known_errors": "A random sample of defects was repeated, across some tens of amorphous oxides of In or Sn with various other cations. At the same structures, 55 r²SCAN barriers differed in VASP by 0.04 eV (root mean square; 5% of their mean). Against the RPA at the same structures, 227 barriers differed by 14% of their mean in r²SCAN, 8% in HSE06, 7% in DD-PBE0 and 18% in HISS (root mean squares). On average r²SCAN's were 7% lower, and HISS's 7% higher. The following tests are of the same methods in amorphous In–Ga–Zn oxides, and not in this film. At 34 sites r²SCAN's search was repeated with twice the effort and another seed. Of their 50 lowest barriers, 37 stayed within 0.05 eV. The rest moved by a median of 24%, and three several-fold, mostly as the defect began in another form. At the full cutoff and with opposite finite differences, 12 hops' r²SCAN prefactors moved by 0.08 of a decade (root mean square; 20%), but the harmonic approximation itself wasn't tested. Converged again in cells eight times as large, in r²SCAN at the lower cutoff, 61 barriers moved by 0.10 eV (root mean square; 12% of their mean), and most where the defect rearranges the film widely. Nine more had saddles whose filled level lay over r²SCAN's conduction edge or within 0.3 eV of it, and at least four of those ionised. Even with their electrons kept at the defect, the nine fell by 25% on average (17% in HSE06 at those structures), and two by over 75%. ", "lab_check": "Nothing that this method gives for defects in this film has been checked against measurements. Against six measured amorphous oxides with Sn or Mg, HSE06's gaps were on average 31% too narrow, and HISS's and DD-PBE0's 12 and 15% off (root mean squares). What follows is of the same method in oxides of In, Ga and Zn alone. We found no measurement of single hops in a film, or of H⁻'s, so only H⁺'s long-range diffusion was tested. For H⁺ in crystalline In₂O₃, HSE06's diffusivity at 450 °C was 6 times the measured one, within our bar of 30 times, but its activation energy was 44% (0.21 eV) too high, which misses our bar of 25%. In amorphous InGaZnO₄, HSE06's diffusivity (a geometric mean of eight cells) was off from four measured ones by a factor of 12 (from the logarithms' root mean square), within the bar of 30, being about 12 times too low at 100 °C and 19 times too high at 400. Its activation energy was 54% (0.44 eV) over the slope through those four, which misses the bar of 25%, and the other methods' were 46 to 68% over. The search was widened after the first comparison, in which HSE06 had a factor of 14 and 61%. The four are from one study, by way of a later paper's figure, of films rich in H whose ratio we took to be 1:1:1, and don't lie on one line: deuterium's slope up to 200 °C is 0.89 eV, and H's from 300 °C is 1.29. In crystalline ZnO, where we set no bar as measured slopes disagree, HSE06's diffusivity at 300 °C was about 85 times two measured ones, which traps may lower. Models of films' anneals and transistors' drift that were built on like calculations have missed their tests against measurements.", "cell": {"atoms": "In50 La10 O90", "side_Å": 12.8, "film's_density_g/cm³": 6.82}, "site": "cell 1, site 89, an O that was chosen at random, apart from its cell's others", "charges": [{"charge": "+1", "start": {"hydrogen_is": "a hydroxyl", "hydrogen": [{"nearest_O_Å": 1.009, "next_O_Å": 1.64, "between_those_O_Å": 2.64, "nearest_O's_metals": "In at 2.17 Å (6 O), In at 2.24 Å (5 O), In at 2.40 Å (5 O)", "Bader_charge_e": 0.62}]}, "search": "23 relaxations at neighbouring places, 40 NEBs and 43 saddles, after pooling with another search in this cell", "hops": [{"hop": "the proton moves to another O", "saddles_on_the_way": 2, "H_moves_Å": [1.46], "film's_change": {"furthest_move": "O by 0.46 Å"}, "saddle": {"its_unstable_mode_moves_most": "H", "hydrogen": [{"nearest_O_Å": 1.218, "next_O_Å": 1.24, "between_those_O_Å": 2.41, "nearest_O's_metals": "In at 2.11 Å (5 O), La at 2.30 Å (7 O), La at 2.48 Å (8 O)", "Bader_charge_e": 0.61}], "atoms_within_3.5_Å_of_the_moving_H_xyz": "H 0.00 0.00 0.00; O -0.80 0.82 -0.40; O 1.08 -0.47 0.39; La 1.42 1.92 -0.41; O -1.39 -1.33 1.53; In 0.66 -1.68 1.99; In 2.06 -1.78 -1.06; In -1.47 0.91 -2.39; O -1.34 -1.10 -2.39; In -1.81 -2.32 -0.26; O 0.26 -2.97 -0.82; La -2.47 1.96 0.71; O 2.75 0.12 -1.73; O 0.56 1.61 -2.76; O -0.19 2.97 1.43", "imaginary_wavenumber_cm⁻¹": 998}, "end": {"hydrogen_is": "a hydroxyl", "hydrogen": [{"nearest_O_Å": 0.993, "next_O_Å": 1.81, "between_those_O_Å": 2.67, "nearest_O's_metals": "In at 2.08 Å (5 O), In at 2.27 Å (6 O), La at 2.59 Å (8 O)", "Bader_charge_e": 0.61}]}, "end_over_the_start_eV": {"r²SCAN": 0.18, "HSE06": 0.18, "DD-PBE0": 0.18, "HISS": 0.18, "HSE06, relaxed": 0.2}, "barrier_eV": {"r²SCAN": 0.39, "HSE06": 0.41, "DD-PBE0": 0.42, "HISS": 0.45, "HSE06, relaxed": 0.43}, "barrier's_range_across_methods": {"eV": 0.06, "percent_of_their_mean": 16}, "repeats": [{"method": "Exact exchange with RPA correlation in our DFT code, on r²SCAN's orbitals, with a screening cutoff of 200 eV and at the same k-point and structures. The program warns of so coarse a mesh, but in one InGaZnO₄ cell a 2×2×2 one moved a level and two barriers by under 0.01 eV (about 1% of a barrier).", "barrier_eV": 0.45}], "zero-point_change_eV": -0.12, "rates": {"100 °C": {"prefactor_THz": 220.0, "log10_of_the_rate_per_second": {"r²SCAN": 9.1, "HSE06": 8.8, "DD-PBE0": 8.7, "HISS": 8.3, "HSE06, relaxed": 8.5}, "range_in_decades": 0.9, "H's_rate_over_D's": 4.0}, "250 °C": {"prefactor_THz": 70.0, "log10_of_the_rate_per_second": {"r²SCAN": 10.1, "HSE06": 9.9, "DD-PBE0": 9.8, "HISS": 9.5, "HSE06, relaxed": 9.7}, "range_in_decades": 0.6, "H's_rate_over_D's": 2.7}, "400 °C": {"prefactor_THz": 40.0, "log10_of_the_rate_per_second": {"r²SCAN": 10.7, "HSE06": 10.5, "DD-PBE0": 10.5, "HISS": 10.2, "HSE06, relaxed": 10.4}, "range_in_decades": 0.5, "H's_rate_over_D's": 2.2}}}, {"hop": "the proton moves to another O", "saddles_on_the_way": 2, "at_the_highest": "H turns on its O", "H_moves_Å": [3.65], "film's_change": {"furthest_move": "In by 0.83 Å", "move_over_0.5_Å": "1 In and 1 O", "bonds_broken": "2 In–O", "bonds_made": "3 In–O"}, "saddle": {"its_unstable_mode_moves_most": "H", "hydrogen": [{"nearest_O_Å": 0.969, "next_O_Å": 2.55, "between_those_O_Å": 3.51, "nearest_O's_metals": "In at 2.14 Å (6 O), In at 2.32 Å (5 O), In at 2.52 Å (5 O)", "Bader_charge_e": 0.55}], "atoms_within_3.5_Å_of_the_moving_H_xyz": "H 0.00 0.00 0.00; O 0.79 -0.56 0.03; In 0.88 -0.68 -2.11; In 0.29 0.18 2.39; O -2.11 1.33 -0.49; O -1.27 -1.09 2.00; O 0.28 2.15 1.60; O 1.29 1.52 -1.92; O -1.14 -0.51 -2.72; La -0.20 2.94 -0.77; In -2.90 -0.03 1.03; In 3.03 -0.67 0.62; O -0.93 -3.30 -0.47; O 2.32 -0.36 2.57", "imaginary_wavenumber_cm⁻¹": 324}, "end": {"hydrogen_is": "a hydroxyl", "hydrogen": [{"nearest_O_Å": 1.01, "next_O_Å": 1.73, "between_those_O_Å": 2.71, "nearest_O's_metals": "In at 2.18 Å (5 O), In at 2.32 Å (6 O), In at 2.32 Å (6 O), La at 3.19 Å (8 O)", "Bader_charge_e": 0.62}]}, "end_over_the_start_eV": {"r²SCAN": 0.01, "HSE06": 0.08, "DD-PBE0": 0.08, "HISS": 0.1, "HSE06, relaxed": 0.09}, "barrier_eV": {"r²SCAN": 0.81, "HSE06": 0.87, "DD-PBE0": 0.87, "HISS": 0.88, "HSE06, relaxed": 0.88}, "barrier's_range_across_methods": {"eV": 0.07, "percent_of_their_mean": 8}, "zero-point_change_eV": -0.05, "rates": {"100 °C": {"prefactor_THz": 140.0, "log10_of_the_rate_per_second": {"r²SCAN": 3.2, "HSE06": 2.3, "DD-PBE0": 2.4, "HISS": 2.2, "HSE06, relaxed": 2.3}, "range_in_decades": 1.0, "H's_rate_over_D's": 1.3}, "250 °C": {"prefactor_THz": 140.0, "log10_of_the_rate_per_second": {"r²SCAN": 6.3, "HSE06": 5.7, "DD-PBE0": 5.8, "HISS": 5.6, "HSE06, relaxed": 5.7}, "range_in_decades": 0.7, "H's_rate_over_D's": 1.2}, "400 °C": {"prefactor_THz": 150.0, "log10_of_the_rate_per_second": {"r²SCAN": 8.1, "HSE06": 7.6, "DD-PBE0": 7.7, "HISS": 7.5, "HSE06, relaxed": 7.6}, "range_in_decades": 0.5, "H's_rate_over_D's": 1.2}}}, {"hop": "the proton moves to another O", "saddles_on_the_way": 3, "H_moves_Å": [3.19], "film's_change": {"furthest_move": "In by 0.98 Å", "move_over_0.5_Å": "2 In and 2 O", "bonds_broken": "3 In–O", "bonds_made": "3 In–O"}, "saddle": {"its_unstable_mode_moves_most": "H", "hydrogen": [{"nearest_O_Å": 0.979, "next_O_Å": 1.83, "between_those_O_Å": 2.61, "nearest_O's_metals": "In at 2.14 Å (5 O), In at 2.19 Å (5 O), In at 2.24 Å (6 O)", "Bader_charge_e": 0.57}], "atoms_within_3.5_Å_of_the_moving_H_xyz": "H 0.00 0.00 0.00; O 0.42 0.08 -0.88; O -1.61 -0.65 0.59; In 0.24 2.19 -0.63; In -1.41 -0.77 -1.74; O 0.87 1.82 1.25; In -0.03 -1.53 1.83; In 1.47 -1.89 -1.07; O -0.22 -2.80 0.06; O 2.06 -1.79 1.09; O -1.89 2.30 -0.17; In -3.09 0.80 0.72; O 0.06 -1.79 -2.80; O 0.37 -0.23 3.38", "imaginary_wavenumber_cm⁻¹": 92}, "end": {"hydrogen_is": "a hydroxyl", "hydrogen": [{"nearest_O_Å": 1.023, "next_O_Å": 1.49, "between_those_O_Å": 2.51, "nearest_O's_metals": "In at 2.13 Å (5 O), In at 2.15 Å (5 O), La at 2.55 Å (8 O)", "Bader_charge_e": 0.62}]}, "end_over_the_start_eV": {"r²SCAN": 0.22, "HSE06": 0.34, "DD-PBE0": 0.33, "HISS": 0.43, "HSE06, relaxed": 0.33}, "barrier_eV": {"r²SCAN": 0.83, "HSE06": 0.98, "DD-PBE0": 0.97, "HISS": 1.1, "HSE06, relaxed": 0.95}, "barrier's_range_across_methods": {"eV": 0.27, "percent_of_their_mean": 28}, "zero-point_change_eV": -0.04, "other_saddles_that_slow_it": [{"over_r²SCAN's_highest_eV": {"r²SCAN": -0.01, "HSE06": 0.05, "DD-PBE0": 0.05, "HISS": 0.12}, "imaginary_wavenumber_cm⁻¹": 1028, "zero-point_change_eV": -0.17, "prefactor_THz": {"100 °C": 12000.0, "250 °C": 4400.0, "400 °C": 2700.0}}], "rates": {"100 °C": {"prefactor_THz": 130.0, "log10_of_the_rate_per_second": {"r²SCAN": 2.9, "HSE06": 0.8, "DD-PBE0": 1.0, "HISS": -0.9, "HSE06, relaxed": 1.2}, "range_in_decades": 3.8, "H's_rate_over_D's": 0.9}, "250 °C": {"prefactor_THz": 130.0, "log10_of_the_rate_per_second": {"r²SCAN": 6.1, "HSE06": 4.6, "DD-PBE0": 4.7, "HISS": 3.4, "HSE06, relaxed": 4.9}, "range_in_decades": 2.7, "H's_rate_over_D's": 0.9}, "400 °C": {"prefactor_THz": 130.0, "log10_of_the_rate_per_second": {"r²SCAN": 7.9, "HSE06": 6.7, "DD-PBE0": 6.8, "HISS": 5.8, "HSE06, relaxed": 6.9}, "range_in_decades": 2.1, "H's_rate_over_D's": 1.0}}, "notes": ["Its rates, and H's over D's (in r²SCAN), count the other saddle given too, while the barrier and the prefactor beside them are those of r²SCAN's highest alone. A height over it is from single points at both saddles, as the search left them, with spin tested only at a narrow gap. Relaxed HSE06 takes HSE06's."]}, {"hop": "the proton moves to another O", "saddles_on_the_way": 2, "at_the_highest": "H turns on its O", "H_moves_Å": [2.59], "film's_change": {"furthest_move": "O by 0.77 Å", "move_over_0.5_Å": "1 O", "bonds_broken": "1 In–O", "bonds_made": "5 In–O"}, "saddle": {"its_unstable_mode_moves_most": "H", "hydrogen": [{"nearest_O_Å": 0.99, "next_O_Å": 1.67, "between_those_O_Å": 2.59, "nearest_O's_metals": "In at 2.12 Å (5 O), La at 2.46 Å (7 O), La at 2.59 Å (8 O)", "Bader_charge_e": 0.57}], "atoms_within_3.5_Å_of_the_moving_H_xyz": "H 0.00 0.00 0.00; O -0.28 -0.48 -0.82; O 0.22 1.36 0.93; La -2.18 0.65 0.25; La 2.12 0.52 -0.90; O 2.20 -1.69 0.29; O -0.81 -2.56 1.08; In -0.91 -0.34 -2.84; O -1.55 -0.06 2.58; In 0.28 1.05 3.01; O -1.76 2.68 -0.96; In 0.02 3.36 0.04; O 1.12 0.28 -3.22; O 1.02 2.79 -1.79", "imaginary_wavenumber_cm⁻¹": 144}, "end": {"hydrogen_is": "a hydroxyl", "hydrogen": [{"nearest_O_Å": 0.976, "next_O_Å": 1.79, "between_those_O_Å": 2.66, "nearest_O's_metals": "In at 2.15 Å (5 O), In at 2.24 Å (6 O), La at 2.74 Å (8 O)", "Bader_charge_e": 0.57}]}, "end_over_the_start_eV": {"r²SCAN": 0.7, "HSE06": 0.82, "DD-PBE0": 0.82, "HISS": 0.92, "HSE06, relaxed": 0.78}, "barrier_eV": {"r²SCAN": 0.94, "HSE06": 1.01, "DD-PBE0": 1.01, "HISS": 1.05, "HSE06, relaxed": 1.03}, "barrier's_range_across_methods": {"eV": 0.11, "percent_of_their_mean": 11}, "zero-point_change_eV": -0.04, "rates": {"100 °C": {"prefactor_THz": 33.0, "log10_of_the_rate_per_second": {"r²SCAN": 0.8, "HSE06": -0.1, "DD-PBE0": -0.1, "HISS": -0.6, "HSE06, relaxed": -0.3}, "range_in_decades": 1.5, "H's_rate_over_D's": 1.0}, "250 °C": {"prefactor_THz": 33.0, "log10_of_the_rate_per_second": {"r²SCAN": 4.5, "HSE06": 3.8, "DD-PBE0": 3.8, "HISS": 3.4, "HSE06, relaxed": 3.6}, "range_in_decades": 1.0, "H's_rate_over_D's": 1.0}, "400 °C": {"prefactor_THz": 33.0, "log10_of_the_rate_per_second": {"r²SCAN": 6.5, "HSE06": 6.0, "DD-PBE0": 6.0, "HISS": 5.7, "HSE06, relaxed": 5.8}, "range_in_decades": 0.8, "H's_rate_over_D's": 1.0}}}], "notes": ["It also shifts to and from a neighbouring place, over less than 0.2 eV and with too low a barrier back to count as a hop."]}, {"charge": "−1", "start": {"hydrogen_is": "H on metal", "hydrogen": [{"nearest_O_Å": 2.443, "its_metals": "In at 1.84 Å (4 O), In at 2.41 Å (5 O)", "Bader_charge_e": -0.47}]}, "search": "22 relaxations at neighbouring places, 12 NEBs and 19 saddles", "ionising": "It can give electrons to the conduction band, as it becomes a hydroxyl. In r²SCAN the lowest such way found has its top 0.66 eV over the start. That is only an upper bound, and has no rate, since the band lies well over its true edge at this k-point.", "hops": [{"hop": "H moves among the metals", "saddles_on_the_way": 2, "H_moves_Å": [3.53], "film's_change": {"furthest_move": "O by 0.79 Å", "move_over_0.5_Å": "2 O and 1 In", "bonds_broken": "1 In–O and 1 La–O", "bonds_made": "3 In–O"}, "saddle": {"its_unstable_mode_moves_most": "H", "hydrogen": [{"nearest_O_Å": 2.14, "its_metals": "In at 1.77 Å (4 O), In at 2.30 Å (6 O)", "Bader_charge_e": -0.42}], "atoms_within_3.5_Å_of_the_moving_H_xyz": "H 0.00 0.00 0.00; In 0.71 1.18 1.10; O -1.17 -1.75 -0.40; In 0.67 -2.12 0.59; O 1.97 -0.48 1.51; O 0.00 2.65 -0.25; O -0.75 0.84 -2.58; In -0.72 -1.35 -2.40; O 1.37 -1.80 -1.82; In -2.89 -0.76 0.44; In 1.01 2.01 -2.19; O -2.64 1.69 0.55; O 2.71 1.33 -1.22; In -2.44 1.74 -1.57; O -2.32 -0.49 2.43; O -0.29 1.89 2.84", "imaginary_wavenumber_cm⁻¹": 123}, "end": {"hydrogen_is": "H on metal", "hydrogen": [{"nearest_O_Å": 2.28, "its_metals": "In at 1.91 Å (4 O), In at 1.99 Å (5 O), La at 2.66 Å (7 O)", "Bader_charge_e": -0.47}]}, "end_over_the_start_eV": {"r²SCAN": -0.06, "HSE06": 0.06, "DD-PBE0": 0.06, "HISS": 0.13, "HSE06, relaxed": 0.06}, "barrier_eV": {"r²SCAN": 0.64, "HSE06": 0.77, "DD-PBE0": 0.77, "HISS": 0.87, "HSE06, relaxed": 0.78}, "barrier's_range_across_methods": {"eV": 0.23, "percent_of_their_mean": 30}, "repeats": [{"method": "Exact exchange with RPA correlation in our DFT code, on r²SCAN's orbitals, with a screening cutoff of 200 eV and at the same k-point and structures. The program warns of so coarse a mesh, but in one InGaZnO₄ cell a 2×2×2 one moved a level and two barriers by under 0.01 eV (about 1% of a barrier).", "barrier_eV": 0.74}], "zero-point_change_eV": -0.05, "rates": {"100 °C": {"prefactor_THz": 24.0, "log10_of_the_rate_per_second": {"r²SCAN": 4.8, "HSE06": 3.0, "DD-PBE0": 3.0, "HISS": 1.6, "HSE06, relaxed": 2.9}, "range_in_decades": 3.1, "H's_rate_over_D's": 1.2}, "250 °C": {"prefactor_THz": 22.0, "log10_of_the_rate_per_second": {"r²SCAN": 7.2, "HSE06": 5.9, "DD-PBE0": 6.0, "HISS": 5.0, "HSE06, relaxed": 5.8}, "range_in_decades": 2.2, "H's_rate_over_D's": 1.1}, "400 °C": {"prefactor_THz": 21.0, "log10_of_the_rate_per_second": {"r²SCAN": 8.6, "HSE06": 7.6, "DD-PBE0": 7.6, "HISS": 6.8, "HSE06, relaxed": 7.5}, "range_in_decades": 1.7, "H's_rate_over_D's": 1.2}}}, {"hop": "H moves among the metals", "saddles_on_the_way": 1, "H_moves_Å": [3.48], "film's_change": {"furthest_move": "O by 0.69 Å", "move_over_0.5_Å": "1 O", "bonds_broken": "1 In–O"}, "saddle": {"its_unstable_mode_moves_most": "H", "hydrogen": [{"nearest_O_Å": 2.268, "its_metals": "In at 1.74 Å (4 O), In at 2.27 Å (6 O)", "Bader_charge_e": -0.38}], "atoms_within_3.5_Å_of_the_moving_H_xyz": "H 0.00 0.00 0.00; In -0.53 -0.76 -1.47; O -0.95 0.12 2.05; In 0.17 -1.58 1.62; O 1.30 1.59 -1.01; O -1.77 -1.88 -0.05; O 2.06 -0.64 1.48; O 1.59 -1.49 -1.80; In 2.36 1.46 0.87; In -0.42 2.64 -1.26; O -1.67 0.88 -2.37; In -2.77 -0.59 1.23; In -1.09 2.17 2.18", "imaginary_wavenumber_cm⁻¹": 174}, "end": {"hydrogen_is": "H on metal", "hydrogen": [{"nearest_O_Å": 2.318, "its_metals": "In at 1.82 Å (4 O), In at 1.88 Å (5 O)", "Bader_charge_e": -0.44}]}, "end_over_the_start_eV": {"r²SCAN": 0.41, "HSE06": 0.43, "DD-PBE0": 0.43, "HISS": 0.46, "HSE06, relaxed": 0.43}, "barrier_eV": {"r²SCAN": 0.66, "HSE06": 0.64, "DD-PBE0": 0.64, "HISS": 0.64, "HSE06, relaxed": 0.64}, "barrier's_range_across_methods": {"eV": 0.02, "percent_of_their_mean": 3}, "zero-point_change_eV": 0.0, "rates": {"100 °C": {"prefactor_THz": 4.7, "log10_of_the_rate_per_second": {"r²SCAN": 3.7, "HSE06": 4.0, "DD-PBE0": 4.0, "HISS": 4.0, "HSE06, relaxed": 4.0}, "range_in_decades": 0.3, "H's_rate_over_D's": 1.0}, "250 °C": {"prefactor_THz": 5.5, "log10_of_the_rate_per_second": {"r²SCAN": 6.4, "HSE06": 6.6, "DD-PBE0": 6.6, "HISS": 6.5, "HSE06, relaxed": 6.6}, "range_in_decades": 0.2, "H's_rate_over_D's": 1.0}, "400 °C": {"prefactor_THz": 5.9, "log10_of_the_rate_per_second": {"r²SCAN": 7.8, "HSE06": 8.0, "DD-PBE0": 8.0, "HISS": 8.0, "HSE06, relaxed": 8.0}, "range_in_decades": 0.2, "H's_rate_over_D's": 1.1}}}]}], "note_on_the_runs": "A run of rough relaxations has up to four, with the time of all and the steps of the longest.", "run_times": ["rough r²SCAN relaxations of a search, in our DFT code, 13 runs (151 atoms): 97 to 1,226 s each on 4 vCPUs (AMD EPYC, AMD EPYC 9755, Intel Xeon).", "rough r²SCAN bands, with their saddles and descents, in our DFT code, 52 runs (151 atoms): 184 to 4,607 s each on 4 vCPUs (AMD EPYC, AMD EPYC 9755, Intel Xeon).", "r²SCAN saddle search and single point, in our DFT code, 8 runs (151 atoms): 235 to 571 s each on 8 vCPUs (AMD EPYC 9755, Intel Xeon).", "a rough r²SCAN saddle and its descents, in our DFT code (151 atoms): 298 s on 4 vCPUs (Intel Xeon).", "single points in HSE06, DD-PBE0, HISS, with the search for lower states, in our DFT code, 12 runs (151 atoms): 37 to 40 s each on one H100.", "HSE06 saddle search and single point, in our DFT code, 6 runs (151 atoms): 26 to 33 s each on one H100.", "r²SCAN relaxation and single point, in our DFT code, 6 runs (151 atoms): 185 to 278 s each on 8 vCPUs (AMD EPYC 9755, Intel Xeon).", "HSE06 relaxation and single point, in our DFT code, 6 runs (151 atoms): 21 to 30 s each on one H100.", "the whole cell's rough r²SCAN force constants, by finite differences, in our DFT code, 10 runs (151 atoms): 142 to 169 s each on one H100.", "single point with r²SCAN, then the RPA, in our DFT code, 4 runs (151 atoms): 85 to 96 s each on one H100.", "single points in r²SCAN, HSE06, DD-PBE0, HISS, with the search for lower states, in our DFT code, 4 runs (151 atoms): 53 to 65 s each on one H100."]}